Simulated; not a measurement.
{"formula": "Na6Pb3P4S16", "space_group": "R3m", "property": "band gap", "method": {"name": "HSE06, without phonons or spin–orbit coupling, but for the values that name the coupling", "program": "dft", "known_error": "In our tests on 56 compounds of Tl, Pb or Bi, HSE06 without spin–orbit coupling missed the measured gap by 0.5 eV on average, and was usually too wide."}, "notes": ["HSE06's band edges were sought on its k-mesh, at points where the ground state's bands lie at or near their edges, and where its own levels pointed to a narrower gap. So a place that symmetry doesn't fix is usually taken from those bands, and is only rough.", "The change that spin–orbit coupling makes to the gap is from HSE06 made self-consistent with it.", "In our tests on 16 gaps under 4 eV, HSE06 with the coupling was 0.2 eV narrower than measured on average, and it can be 1 eV narrower in an ionic crystal.", "Coordinates of k are in the reciprocal axes of the conventional cell."], "structure": {"cell": {"a": 19.495, "c": 6.202}, "sites": [["Na", "18c", 0.0207, 0.2365, 0], ["Pb", "9b", 0.2448, 0.7552, 0.1314], ["P", "3a", 0, 0, 0.7834], ["P", "9b", 0.1581, 0.8419, 0.4397], ["S", "3a", 0, 0, 0.4536], ["S", "9b", 0.0991, 0.9009, 0.3648], ["S", "9b", 0.169, 0.831, 0.7642], ["S", "9b", 0.2755, 0.7245, 0.5563], ["S", "18c", 0.0973, 0.3661, 0.3007]], "relaxed_in": "r²SCAN", "starting_structure": "a measured one from the Crystallography Open Database"}, "values": {"band_gap_eV": 3.28, "gap_type": "indirect, but nearly direct", "valence_top_at": "zone-boundary point k = (0, 1, 0.5)", "conduction_bottom_at": "near k = (0, 1, 0.42)", "least_direct_gap_eV": 3.3, "least_direct_gap_at": "zone-boundary point k = (0, 1, 0.5)", "band_gap_with_spin_orbit_eV": 2.88, "least_direct_gap_with_spin_orbit_eV": 2.91}, "measured": ["Measured on Na6Pb3(PS4)4 (β, cubic): band gap 2.57 eV."], "ground_state": {"method": "r²SCAN", "program": "dft", "energy_above_hull_meV_per_atom": 0, "band_gap_eV": 2.69, "band_gap_with_spin_orbit_eV": 2.33, "magnetic_order": "none"}, "notes_on_the_results": {"notes": ["At their nearest, the two edges' k-points lie 0.08 Å⁻¹ apart."]}, "run_times": {"this_property": ["HSE06 single point with band energies (29 atoms, 16 k-points, bands at 1 k-point): 49 s on 32 vCPUs (AMD EPYC).", "HSE06 single point with band energies (29 atoms, 7 k-points, bands at 3 k-points): 75 s on 16 vCPUs (AMD EPYC).", "HSE06+SOC single point with band energies (29 atoms, 7 k-points, bands at 3 k-points): 6.6 min on 32 vCPUs (Intel Xeon).", "Together these used 4.3 vCPU-hours."]}}